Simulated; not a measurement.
{"formula": "PbSe", "space_group": "Cm", "property": "lattice thermal conductivity", "of": {"temperature_K": 600}, "method": {"name": "the phonons' Boltzmann equation with three-phonon, four-phonon and isotope scattering, and wave-like tunnelling between branches, on forces from r²SCAN+rVV10", "program": "The DFT code, phono3py 4.13 and FourPhonon 1.3, with our own scripts for the force constants", "known_error": "In our tests near 300 K, some in PBEsol, crystals that were too anharmonic for this method or had imaginary modes came out at 0.3 to 4 times the measured value."}, "notes": ["An element's sites are numbered in the order in which the structure lists them.", "Wavevectors q are in the reciprocal axes of the conventional cell.", "The vibrations are calculated without spin–orbit coupling, which can shift them with such heavy atoms.", "The remaining notes are on the crystal's structure and ground state.", "Without spin–orbit coupling, the gap in r²SCAN+rVV10 of a compound of Pb, Bi or Po can be far wider than the real one, as it is in PbTe and Bi₂Te₃.", "With spin–orbit coupling a gap in r²SCAN+rVV10 is usually too narrow, so it needn't be nearer the real one than the gap without."], "caution": "Some of these results are doubtful; see the notes after them.", "values": {"conductivity_W_per_m_K": null}, "structure": {"cell": {"a": 11.742, "b": 4.222, "c": 8.009, "beta": 116.09}, "sites": [["Pb", "2a", 0, 0, 0], ["Pb", "2a", 0.1519, 0, 0.6566], ["Pb", "2a", 0.3314, 0, 0.2956], ["Se", "2a", 0.4095, 0, 0.7272], ["Se", "2a", 0.5954, 0, 0.3771], ["Se", "2a", 0.7672, 0, 0.02]], "relaxed_in": "r²SCAN+rVV10", "starting_structure": "a calculated one from the Alexandria database"}, "ground_state": {"method": "r²SCAN+rVV10", "program": "dft", "energy_above_hull_meV_per_atom": 77, "magnetic_order": "none"}, "notes_on_the_results": {"notes": ["The conductivity isn't settled, since in displacements as large as thermal motion's at 600 K the cubic forces are 32.7% of the harmonic ones, and we trust force constants of the lattice at rest only up to 30%. Its phonons' widths are on average 7.6% of their frequencies. The fitted force constants give no imaginary phonon.", "The solution itself came to 0.46 W/(m K), as a mean over directions. That and the figures below may be far off, and count as no values. In our tests, crystals that were too anharmonic mostly came out at 0.4 to 0.9 times their measured conductivities, but CuI at 4 times. The force constants were fitted to the forces in 244 randomly displaced supercells, with Born charges found by perturbation theory with r²SCAN.", "By direction, the solution came to 0.36 W/(m K) along a, 0.49 along b and 0.44 along c, and its principal values are 0.34, 0.49 and 0.53. The lowest lies 18° from a.", "The heat capacity is 1.39 MJ/(m³ K). In displacements as large as classical thermal motion's, the cubic forces are 33% of the harmonic ones. The strongest bonds set that figure, which says little of a loosely held atom. Over all the modes, most of which carry little heat, the phonons' widths are on average 7.6% of their frequencies. Four-phonon collisions make 21% of the scattering of those that carry the heat.", "Half of the heat is carried by phonons below 24 cm⁻¹, and nine tenths below 55, in a spectrum that reaches 174 and whose widest gap runs from 79 to 97. Half is carried by free paths of over 5.7 nm, in modes that hold 1.4% of the heat capacity. Half is carried by phonons that are faster than 1.2 km/s, and half by those that live longer than 4.1 ps. These medians follow whichever modes still carry the heat, so more scattering can raise them.", "By frequency, in steps of 20 cm⁻¹ from zero, the shares of the heat are 39, 37, 15, 2, 0 and 3%, with 5% above 120. By branch, counted from the lowest at each wavevector, the first 6 carry 23, 28, 24, 6, 4 and 4%, and the other 12 together 12%.", "These are the 8 modes with the largest shares of the heat on this mesh of 2,142 wavevectors, each with its number of equivalent wavevectors, its frequency, speed and lifetime, and their joint share: branch 3 at q = (1/7, 0, −1/9), ×2, 14 cm⁻¹, 2.6 km/s, 23 ps, 2.1%; branch 2 at q = (0, 0, 1/9), ×2, 8 cm⁻¹, 1.6 km/s, 52 ps, 1.8%; branch 3 at q = (1/7, 0, 0), ×2, 13 cm⁻¹, 2.7 km/s, 20 ps, 1.8%; branch 3 at q = (0, 1/17, 0), ×2, 12 cm⁻¹, 2.5 km/s, 19 ps, 1.6%; branch 2 at q = (1/7, 0, 0), ×2, 7 cm⁻¹, 1.6 km/s, 57 ps, 1.6%; branch 2 at q = (0, 1/17, 1/9), ×4, 9 cm⁻¹, 1.4 km/s, 38 ps, 1.6%; branch 3 at q = (1/7, 1/17, 0), ×4, 16 cm⁻¹, 2.5 km/s, 10 ps, 1.4%; branch 3 at q = (0, 0, 1/9), ×2, 15 cm⁻¹, 2.8 km/s, 13 ps, 1.3%. The modes nearest Γ also stand for the longer waves that the mesh misses, so their shares, and those of the lowest frequencies, depend on the mesh. The four-phonon rates are sampled at random, so the lifetime and share of a mode that is scattered mostly that way can be far off.", "It would be 22% higher without four-phonon scattering, the same with one isotope of each element, and 2% lower by relaxation times, which treat every collision as resisting the flow. Tunnelling between modes gives 29% of it, or 0.13 W/(m K), which is left out of the shares of the heat above. Our own correction for the longest sound waves, which phono3py's mesh samples poorly, gives 7% of the conductivity. In grains of 100 nm, whose walls scatter every phonon, it is 0.42 W/(m K), or 91% as much. That includes 0.14 W/(m K) of tunnelling, which was calculated again with the walls' scattering added to the modes' widths. Of the heat in those grains, tunnelling aside, half is carried below 26 cm⁻¹ and nine tenths below 60, and the lowest three branches carry 71%. With tunnelling, the conductivity within such a grain is 0.32 W/(m K) along a, 0.47 along b and 0.40 along c. Tunnelling isn't calculated again for the mean values without four-phonon scattering and with one isotope of each element, but is held at 0.13 W/(m K).", "By the fitted force constants, the lowest optical mode at Γ is 36 cm⁻¹, moving the atoms mostly along b, with 85% of its kinetic energy on Pb (60% on Pb1 and 14% on Pb3) and 15% on Se; and the lowest mode of the waves that double the cell, at q = (1, 0, 1/2), is 9 cm⁻¹, moving the atoms mostly along b, with 77% of its kinetic energy on Pb (37% on Pb1 and 21% on Pb2) and 23% on Se (11% on Se1). Under 40 cm⁻¹ the fit can be off by tens of cm⁻¹, and can hide a weak instability. A mode can be low because its atoms are heavy, so these shares needn't show which atom is held most loosely.", "At 600 K its phonons are strongly damped. Heat then also shifts their frequencies, which is left out, and can change the value by a third or more.", "In its harmonic spectrum, by frozen waves, a mode at Γ or on the zone's boundary is too soft, beside the calculation's noise, to be sure of its frequency or that it's real.", "The remaining notes are on the crystal's structure and ground state.", "The crystal lies 77 meV per atom above another structure of this formula, a measured one (COD 9011360) in space group Fm-3m."]}, "run_times": {"this_property": ["Drawing of randomly displaced supercells: 2 s on 4 vCPUs (AMD EPYC).", "r²SCAN+rVV10 single point, 138 runs: from 9 s (30 atoms, 2×2×2 k-mesh) to 38 s (30 atoms, 18 k-points) on 16 vCPUs (Intel Xeon), summing to 36 min.", "r²SCAN+rVV10 single point, 110 runs: from 15 s (18 atoms, 2×2×2 k-mesh) to 39 s (30 atoms, 6 k-points) on 4 vCPUs (Intel Xeon), summing to 49 min.", "r²SCAN DFPT permittivity and Born charges with their ground state (6 atoms, 120 k-points, 484-point k-mesh for the density and further k-points of its own for the field's response): 3.5 min on 16 vCPUs (Intel Xeon).", "phono3py and FourPhonon, phonon Boltzmann transport with three-phonon scattering and randomly sampled four-phonon processes, after a fit of force constants to given forces (6 atoms, 2,142 three-phonon q-points): 4.3 min on 16 vCPUs (AMD EPYC).", "Together these used 15 vCPU-hours."]}}